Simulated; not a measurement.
{"formula": "In2Te3", "space_group": "C2/m", "property": "electric field gradients and quadrupole couplings", "method": {"name": "r²SCAN+rVV10", "program": "dft", "known_error": "In our tests on 74 crystals, 83 quadrupole couplings of various elements lay typically 10% from the measured ones, and within 25% four times in five, though small ones can be far off."}, "notes": ["The gradients are for atoms at rest. Vzz is the tensor's principal value of largest size. A coupling is the size of eQVzz/h, for the isotope's tabulated quadrupole moment Q (Stone, IAEA, INDC(NDS)-0833, 2021). A site's number counts its element's sites in the structure's order.", "Spin–orbit coupling is left out, which can move the gradients at and beside In and Te. In our tests it moved some heavy elements' by next to nothing, and Bi's in Bi₂Se₃ by over half."], "caution": "Some of these results are doubtful; see the notes after them.", "structure": {"cell": {"a": 7.325, "b": 12.788, "c": 7.394, "beta": 110.22}, "sites": [["In", "2a", 0, 0, 0], ["In", "2d", 0, 0.5, 0.5], ["In", "4g", 0, 0.3558, 0], ["Te", "4i", 0.2338, 0, 0.7293], ["Te", "8j", 0.2386, 0.3363, 0.7644]], "relaxed_in": "r²SCAN+rVV10", "starting_structure": "a calculated one from the Alexandria database"}, "values": {"sites": {"In1": {"Vzz_1e21_V_per_m2": 9.32, "asymmetry": 0.0, "Vzz_axis": "towards a neighbouring Te", "isotope": "115In", "quadrupole_coupling_size_MHz": 174, "highest_NQR_line_MHz": 29.0}, "In2": {"Vzz_1e21_V_per_m2": 2.32, "asymmetry": 0.37, "Vzz_axis": "towards a neighbouring Te", "isotope": "115In", "quadrupole_coupling_size_MHz": 43.3, "highest_NQR_line_MHz": 7.14}, "In3": {"Vzz_1e21_V_per_m2": -8.7, "asymmetry": 0.65, "Vzz_axis": "towards a neighbouring Te", "isotope": "115In", "quadrupole_coupling_size_MHz": 162, "highest_NQR_line_MHz": 26.1}, "Te1": {"Vzz_1e21_V_per_m2": -11.5, "asymmetry": 0.83}, "Te2": {"Vzz_1e21_V_per_m2": -11.6, "asymmetry": 0.85}}}, "ground_state": {"method": "r²SCAN+rVV10", "program": "dft", "energy_above_hull_meV_per_atom": 76, "magnetic_order": "none"}, "notes_on_the_results": {"notes": ["By Löwdin's projections, In1's p orbital along the axis of Vzz holds 0.54 electrons, and the two across it 0.60 each on average; In2's p orbital along the axis of Vzz holds 0.57 electrons, and the two across it 0.58 each on average; In3's p orbital along the axis of Vzz holds 0.62 electrons, and the two across it 0.57 each on average. These counts move charge from anions to cations, so they compare only between sites with like neighbours, and to about 0.03 electron. In our tests an imbalance of under 0.2 electron followed the gradient poorly.", "At Te1 and Te2, a coarser mesh of k-points may change the gradient by up to a quarter, or by 0.04 × 10²¹ V/m² where it is small.", "Where the asymmetry is near 1, Vzz's sign and axis say little.", "The remaining notes are on the crystal's structure and ground state.", "The crystal lies 76 meV per atom above another structure of this formula, one from our own calculations in space group Cc.", "The ground state's bands, in r²SCAN+rVV10, touch or overlap only slightly, and that functional can close a real gap.", "Spin–orbit coupling takes the ground state's density of states at the Fermi level from 0.14 to 0.19 per eV per atom."]}, "run_times": {"this_property": ["r²SCAN+rVV10 single point with electric field gradients, 2 runs (10 atoms): 27 s (648 k-points) and 70 s (11×11×11 k-mesh) on 16 vCPUs (Intel Xeon).", "r²SCAN+rVV10 single point (10 atoms, 288 k-points): 25 s on 16 vCPUs (Intel Xeon).", "Together these used 33 vCPU-minutes."]}}